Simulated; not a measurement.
{"material": "amorphous Si₅₆B₃₄Mg₁₀ oxide", "family": "silicate glasses and oxynitrides", "design": {"base": "Si", "second": "B", "second_percent": 34, "third": "Mg", "third_percent": 10, "fourth": null, "fourth_percent": 0, "nitrogen": 0}, "nominal_atomic_percent": {"B": 12.45, "Mg": 3.66, "O": 63.37, "Si": 20.51}, "method": "One cell of this glass, which learned potentials quenched from the melt and DFT then relaxed. One cell's values scatter about the glass's. Springs kept the hot anions from pairing. So fast a quench leaves more disorder than a real glass has, and the composition may really crystallise or unmix. VASP then calculated the cells in r²SCAN+rVV10 at one k-point, without spin. A cell counts as relaxed if no force is over 0.15 eV/Å. A learned potential proposes how the ions follow a strain or a field, and directions in which it slides are pinned. That can leave one cell's modulus a fifth too high. The moduli are Voigt's averages, an upper bound. Neighbours are counted within 1.32 times the cation's usual distance to its three nearest anions, and their means are over the cations. The mean bond length averages each kind of bond's median. The formation energy is from the elements' crystals and molecules, whose runs had their own cutoff and k-meshes, with no correction. The electrons' responses are plain r²SCAN's. The spectrum is of independent electrons on a finer mesh, with the empty bands raised by HSE06's shift. Tauc's line is fitted where α is 30,000 to 200,000 per cm, and no gap is given where it ends well below the cells' lowest transitions. The index is at 633 nm, from ε∞ in a finite field, with that spectrum's dispersion.", "check_against_measurements": {"summary": "Against measurements on dense films and bulk glasses of oxides and oxynitrides, this method's mean error, and its root-mean-square error in a change, were: density 1% low and 5% (45 cases); Young's modulus 18% low and 21% (29 cases); index 1% high and 3% (34 cases); dielectric constant κ 3% low and 37% (76 cases); Tauc gap 13% low and 23% (31 cases, and 1 with no value). Over amorphous materials of all sorts, they were 1% high and 2% for 50 bond lengths, and 1% high and 13% for 53 coordination numbers. No formation energy or thermal conductivity was compared.", "properties": {"density": {"bar": "met", "least_change_taken_as_resolved": "12%"}, "Young's modulus": {"bar": "missed, with an error in a change of 21% (23% among films), against a bar of 11% and 64% for predicting no change", "least_change_taken_as_resolved": "26%"}, "refractive index": {"bar": "missed, with an error in a change of 4.1% among films, against a bar of 3.5% and 19% for predicting no change", "least_change_taken_as_resolved": "7%"}, "dielectric constant κ": {"bar": "missed, with an error in a change of 37% (45% among films), against a bar of 15% and 90% for predicting no change", "least_change_taken_as_resolved": "57%"}, "Tauc gap": {"bar": "missed, with an error in a change of 23%, against a bar of 9% and 39% for predicting no change", "least_change_taken_as_resolved": "26%"}, "mean bond length": {"bar": "missed, with an error in a change of 2.7% among films, against a bar of 2% and 22% for predicting no change", "least_change_taken_as_resolved": "4%"}, "mean coordination number": {"bar": "missed, with an error in a change of 13% (15% among films), against a bar of 10% and 69% for predicting no change", "least_change_taken_as_resolved": "17%"}}}, "caution": "Some of these results are doubtful; see the notes after them.", "atoms_in_the_cell": {"B": 12, "Mg": 4, "O": 62, "Si": 20}, "density_g_per_cm3": 2.236, "youngs_modulus_gpa": 56.101, "mean_coordination": 3.639, "mean_bond_length_angstrom": 1.595, "formation_energy_ev_per_atom": -2.828, "static_dielectric_constant": 4.25, "refractive_index": 1.492, "tauc_gap_ev": 7.409, "bulk_modulus_gpa": 28.48, "shear_modulus_gpa": 23.94, "electronic_dielectric_constant": 2.202, "hse06_gap_between_levels_at_gamma_ev": 6.083, "failures": [], "structure_from_the_learned_potential": {"cubic_cell_side_angstrom": 11.008, "positions_angstrom": {"B": [[5.784, 6.525, 1.278], [5.032, 8.93, 10.094], [10.46, 7.878, 0.803], [10.037, 10.641, 6.446], [0.856, 6.056, 1.677], [4.133, 2.401, 4.096], [3.879, 1.022, 10.349], [0.173, 7.279, 3.737], [5.217, 5.52, 7.328], [5.798, 5.193, 4.89], [6.983, 6.117, 10.31], [6.233, 1.523, 9.845]], "Mg": [[7.418, 4.048, 8.385], [2.927, 4.597, 5.99], [4.625, 2.64, 7.157], [7.845, 1.458, 7.501]], "O": [[0.4, 6.923, 0.713], [6.953, 5.915, 4.998], [4.819, 7.211, 1.916], [7.569, 9.4, 0.892], [5.773, 3.074, 1.554], [8.75, 3.134, 7.28], [2.782, 9.069, 2.196], [2.123, 8.628, 6.437], [9.957, 1.803, 2.834], [7.817, 5.394, 9.765], [9.469, 7.788, 1.752], [9.317, 10.307, 2.632], [6.651, 0.639, 10.821], [7.864, 1.849, 4.567], [2.822, 0.352, 9.806], [9.397, 5.476, 6.546], [8.723, 10.392, 9.737], [4.683, 9.308, 0.372], [2.138, 0.13, 7.247], [10.801, 7.664, 7.068], [3.224, 6.112, 10.51], [6.143, 1.471, 6.512], [5.692, 4.289, 3.866], [5.232, 1.543, 3.978], [6.255, 6.552, 7.442], [1.689, 6.041, 6.077], [8.299, 7.813, 6.286], [10.525, 8.922, 10.959], [0.66, 6.238, 3.001], [3.711, 2.867, 5.268], [6.786, 10.597, 4.749], [8.118, 3.701, 2.794], [0.108, 10.318, 5.855], [4.789, 5.383, 5.784], [4.191, 8.245, 9.3], [6.565, 5.546, 1.761], [0.861, 10.919, 2.505], [1.564, 4.982, 1.263], [4.007, 5.943, 7.964], [0.962, 1.937, 8.822], [1.857, 7.214, 8.566], [10.142, 7.057, 4.57], [6.25, 9.366, 9.607], [0.339, 10.529, 9.15], [0.697, 8.544, 3.642], [8.977, 0.008, 6.945], [9.907, 3.444, 4.891], [1.457, 4.313, 9.677], [3.504, 2.691, 2.877], [5.139, 9.513, 3.05], [0.298, 3.817, 7.206], [7.525, 8.497, 3.343], [2.845, 3.384, 7.615], [5.666, 4.237, 7.694], [4.866, 1.526, 9.497], [3.974, 1.208, 0.689], [3.517, 3.671, 0.341], [5.858, 8.255, 5.355], [10.341, 0.495, 0.488], [2.344, 10.397, 4.565], [6.11, 6.854, 10.928], [7.108, 2.232, 9.142]], "Si": [[1.423, 3.41, 8.313], [1.7, 9.729, 3.208], [4.186, 2.656, 1.416], [2.409, 4.764, 10.907], [6.442, 1.148, 4.964], [7.304, 10.205, 10.529], [10.247, 10.37, 10.325], [6.295, 9.216, 4.139], [6.576, 4.101, 2.52], [1.769, 10.115, 6.051], [1.598, 0.477, 8.756], [3.349, 6.876, 9.074], [9.871, 3.931, 6.464], [8.976, 2.708, 3.778], [10.378, 0.417, 2.121], [4.335, 8.798, 1.856], [8.481, 9.011, 2.169], [1.392, 7.273, 7.007], [9.691, 6.996, 6.113], [6.83, 7.16, 6.076]]}}, "structure_relaxed_by_dft": {"cubic_cell_side_angstrom": 10.977, "positions_angstrom": {"B": [[5.762, 6.522, 1.254], [5.008, 8.92, 10.046], [10.449, 7.842, 0.8], [10.001, 10.599, 6.419], [0.872, 6.024, 1.685], [4.113, 2.396, 4.086], [3.876, 0.986, 10.341], [0.169, 7.268, 3.737], [5.191, 5.494, 7.326], [5.774, 5.173, 4.884], [6.978, 6.141, 10.246], [6.231, 1.502, 9.847]], "Mg": [[7.412, 4.017, 8.395], [2.903, 4.572, 5.975], [4.613, 2.626, 7.142], [7.818, 1.439, 7.482]], "O": [[0.42, 6.884, 0.71], [6.923, 5.908, 4.995], [4.795, 7.201, 1.892], [7.55, 9.328, 0.876], [5.759, 3.067, 1.537], [8.728, 3.115, 7.261], [2.763, 9.046, 2.181], [2.126, 8.611, 6.42], [9.929, 1.809, 2.811], [7.813, 5.41, 9.715], [9.461, 7.75, 1.755], [9.285, 10.279, 2.613], [6.65, 0.628, 10.838], [7.84, 1.86, 4.542], [2.817, 0.319, 9.795], [9.372, 5.469, 6.547], [8.697, 10.345, 9.69], [4.658, 9.3, 0.354], [2.162, 0.144, 7.228], [10.764, 7.669, 7.044], [3.218, 6.099, 10.497], [6.123, 1.467, 6.49], [5.677, 4.275, 3.851], [5.212, 1.536, 3.959], [6.221, 6.543, 7.437], [1.665, 6.027, 6.056], [8.262, 7.805, 6.284], [10.505, 8.894, 10.932], [0.669, 6.229, 3.005], [3.688, 2.851, 5.263], [6.78, 10.567, 4.734], [8.103, 3.714, 2.773], [0.122, 10.313, 5.843], [4.763, 5.348, 5.783], [4.164, 8.232, 9.257], [6.543, 5.544, 1.737], [0.856, 10.897, 2.49], [1.58, 4.945, 1.28], [3.978, 5.914, 7.956], [0.97, 1.926, 8.819], [1.833, 7.193, 8.551], [10.092, 7.049, 4.556], [6.225, 9.362, 9.559], [0.341, 10.485, 9.096], [0.691, 8.536, 3.654], [8.934, 10.968, 6.905], [9.882, 3.448, 4.873], [1.439, 4.316, 9.653], [3.488, 2.696, 2.867], [5.126, 9.501, 3.028], [0.306, 3.797, 7.179], [7.502, 8.458, 3.34], [2.845, 3.369, 7.611], [5.659, 4.216, 7.698], [4.866, 1.49, 9.494], [3.965, 1.177, 0.714], [3.511, 3.631, 0.31], [5.817, 8.239, 5.342], [10.31, 0.498, 0.464], [2.356, 10.383, 4.547], [6.098, 6.861, 10.874], [7.106, 2.205, 9.135]], "Si": [[1.419, 3.399, 8.3], [1.695, 9.712, 3.198], [4.175, 2.639, 1.41], [2.408, 4.741, 10.88], [6.427, 1.146, 4.942], [7.288, 10.165, 10.501], [10.22, 10.33, 10.278], [6.273, 9.192, 4.123], [6.56, 4.104, 2.498], [1.781, 10.101, 6.032], [1.606, 0.467, 8.738], [3.327, 6.86, 9.058], [9.843, 3.924, 6.447], [8.955, 2.717, 3.754], [10.345, 0.423, 2.097], [4.315, 8.787, 1.837], [8.461, 8.968, 2.165], [1.382, 7.263, 6.99], [9.651, 6.989, 6.1], [6.794, 7.156, 6.073]]}}, "notes_on_the_results": {"known_limit": "Over the 6 cells of amorphous Si₅₆B₃₄Mg₁₀ oxide, 4 of the 72 B atoms have only two neighbours. The learned potential's fast quench often leaves such atoms, so boron's coordination here, and the properties that depend on it, needn't be a real glass's."}, "run_times": ["melt and quench on the learned potential PET-MAD-S 1.6 (with VASP's single points, to correct its pressure), 6 runs (96 to 98 atoms): 7,489 to 9,082 s each on 4 vCPUs (AMD EPYC).", "r²SCAN+rVV10 relaxation in VASP, 6 runs (96 to 98 atoms): 270 to 369 s each on 16 vCPUs (AMD EPYC, Intel Xeon).", "r²SCAN response to a field in VASP, 4 runs (96 to 98 atoms): 1,292 to 2,083 s each on 16 vCPUs (AMD EPYC).", "r²SCAN response to a field in VASP (again, by damped steps, as the Born charges had missed their sum rule), 2 runs (96 to 98 atoms): 1,346 to 1,500 s each on 16 vCPUs (AMD EPYC).", "r²SCAN+rVV10 force constants in VASP, 4 runs (96 to 98 atoms): 392 to 869 s each on 16 vCPUs (AMD EPYC, Intel Xeon).", "r²SCAN+rVV10 elastic constants in VASP, 5 runs (96 to 98 atoms): 855 to 1,111 s each on 16 vCPUs (AMD EPYC, Intel Xeon).", "HSE06 levels in VASP, 4 runs (96 to 98 atoms): 127 to 220 s each on 16 vCPUs (AMD EPYC).", "r²SCAN optical spectrum in VASP, 4 runs (96 to 98 atoms): 481 to 703 s each on 16 vCPUs (AMD EPYC, Intel Xeon).", "r²SCAN+rVV10 elastic constants in VASP, with no result: 810 s on 16 vCPUs (AMD EPYC)."]}